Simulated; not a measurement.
{"series": "A free film of Hf0.5Zr0.5O2 with faces that come from the fluorite cube's {100}, 6 layers of cations thick, at its crystal's own lattice, with 1 × (O replaced by 2 Cl) on each face of the cell", "what_changes": "the phase and its face", "about": "These values are gathered from the members' own records, and the series may have further members that aren't given here. A pair of members is compared in the methods that have both. The methods disagree on it if two put it in opposite orders, each by more than any stated margin, and it's otherwise too close to tell if one is within that margin. Signs are counted likewise. A percentage is null where the mean size is within the margin. Agreement between methods doesn't show that they're right.", "quantities": [{"quantity": "the mean surface energy of its two faces, against free HCl and H2O at 0 K, in J/m²", "methods_and_checks": ["Single points, in VASP unless another code is named, on r²SCAN+rVV10 structures that the learned potential PET-MAD searched, at 0 K with static nuclei. One-shot HSE06 is HSE06's energy and levels on r²SCAN+rVV10's orbitals, without self-consistency. It hasn't been checked against measurements. A search with twice the effort, from another seed, found a lower form, by over 0.02 J/m², in 3 of 34 films with an ending or moved ions that keep their phase. The largest gain was 0.09 J/m², or 8% of their mean surface energy. The records give the forms so found, but a film with no such start may have missed as much."], "members": [{"member": "monoclinic (P2₁/c), (001)", "r²SCAN+rVV10": 0.753, "r²SCAN": 0.719, "PBEsol": 0.664, "LDA": 0.658, "one-shot HSE06": 0.693, "HSE06": 0.692}, {"member": "monoclinic (P2₁/c), (010)", "note": "It lies on another cut of the crystal than the one that breaks the fewest bonds, on which it ended higher or left its phase. Its cut leaves part of a rumpled layer on each face, so each of its layers here joins parts of two. Like films may lie on either cut, and a difference between them can be mainly due to that. The bare film that its change counts from lies on another cut of the crystal, so that change includes rearranging the film from one cut to the other.", "r²SCAN+rVV10": 0.784, "r²SCAN": 0.655, "PBEsol": 0.609, "LDA": 0.722, "one-shot HSE06": 0.541, "HSE06": 0.537}, {"member": "polar orthorhombic (Pca2₁), (001)", "note": "It has left its phase, as it was cut, and its middle fits the monoclinic (P2₁/c) crystal."}, {"member": "tetragonal (P4₂/nmc), (001)", "note": "A film that we count as having left this phase is 0.76 J/m² lower in r²SCAN+rVV10. Any faces with which it leaves its phase are passed over, so its faces needn't be those that it has at other thicknesses. The bare film that its change counts from is only metastable, 0.13 J/m² over one that has left the phase, in r²SCAN+rVV10."}, {"member": "tetragonal (P4₂/nmc), (110)", "note": "It has left its phase, as it was cut, and its middle fits the monoclinic (P2₁/c) crystal. The bare film that its change counts from is only metastable, 0.64 J/m² over one that has left the phase, in r²SCAN+rVV10."}]}, {"quantity": "the film's energy over the compound's usual crystal, against free HCl and H2O at 0 K, in meV per cation", "methods_and_checks": ["Single points, in VASP unless another code is named, on r²SCAN+rVV10 structures that the learned potential PET-MAD searched, at 0 K with static nuclei. One-shot HSE06 is HSE06's energy and levels on r²SCAN+rVV10's orbitals, without self-consistency. It hasn't been checked against measurements. A search with twice the effort, from another seed, found a lower form, by over 0.02 J/m², in 3 of 34 films with an ending or moved ions that keep their phase. The largest gain was 0.09 J/m², or 8% of their mean surface energy. The records give the forms so found, but a film with no such start may have missed as much."], "members": [{"member": "monoclinic (P2₁/c), (001)", "r²SCAN+rVV10": 208.8, "r²SCAN": 199.3, "PBEsol": 183.9, "LDA": 182.2, "one-shot HSE06": 191.8, "HSE06": 191.5}, {"member": "monoclinic (P2₁/c), (010)", "note": "It lies on another cut of the crystal than the one that breaks the fewest bonds, on which it ended higher or left its phase. Its cut leaves part of a rumpled layer on each face, so each of its layers here joins parts of two. Like films may lie on either cut, and a difference between them can be mainly due to that. The bare film that its change counts from lies on another cut of the crystal, so that change includes rearranging the film from one cut to the other.", "r²SCAN+rVV10": 216.7, "r²SCAN": 181.1, "PBEsol": 168.3, "LDA": 199.5, "one-shot HSE06": 149.4, "HSE06": 148.4}, {"member": "polar orthorhombic (Pca2₁), (001)", "note": "It has left its phase, as it was cut, and its middle fits the monoclinic (P2₁/c) crystal.", "r²SCAN+rVV10": 369.9, "r²SCAN": 350.4, "PBEsol": 321.1, "LDA": 315.2, "one-shot HSE06": 327.6, "HSE06": 326.3}, {"member": "tetragonal (P4₂/nmc), (001)", "note": "A film that we count as having left this phase is 0.76 J/m² lower in r²SCAN+rVV10. Any faces with which it leaves its phase are passed over, so its faces needn't be those that it has at other thicknesses. The bare film that its change counts from is only metastable, 0.13 J/m² over one that has left the phase, in r²SCAN+rVV10."}, {"member": "tetragonal (P4₂/nmc), (110)", "note": "It has left its phase, as it was cut, and its middle fits the monoclinic (P2₁/c) crystal. The bare film that its change counts from is only metastable, 0.64 J/m² over one that has left the phase, in r²SCAN+rVV10."}]}, {"quantity": "the film's gap, in eV", "methods_and_checks": ["Single points, in VASP unless another code is named, on r²SCAN+rVV10 structures that the learned potential PET-MAD searched, at 0 K with static nuclei. One-shot HSE06 is HSE06's energy and levels on r²SCAN+rVV10's orbitals, without self-consistency. The crystals' ionisation energies in HSE06, one-shot or self-consistent, against 9 from photoemission on oxides and GaN: 7% off on average (our mark is 10%), and 3 are too large in size; the changes between them are 71% off (mark 50%), and 24 of 27 go the right way. This missed our marks. A search with twice the effort, from another seed, found a lower form, by over 0.02 J/m², in 3 of 34 films with an ending or moved ions that keep their phase. The largest gain was 0.09 J/m², or 8% of their mean surface energy. The records give the forms so found, but a film with no such start may have missed as much. One-shot gaps are wider than self-consistent ones by 10% in TiO2, 32% in CeO2, and within 5% of them in our other compounds that had both."], "members": [{"member": "monoclinic (P2₁/c), (001)", "r²SCAN+rVV10": 3.89, "one-shot HSE06": 4.99, "HSE06": 4.84}, {"member": "monoclinic (P2₁/c), (010)", "note": "It lies on another cut of the crystal than the one that breaks the fewest bonds, on which it ended higher or left its phase. Its cut leaves part of a rumpled layer on each face, so each of its layers here joins parts of two. Like films may lie on either cut, and a difference between them can be mainly due to that. The bare film that its change counts from lies on another cut of the crystal, so that change includes rearranging the film from one cut to the other.", "r²SCAN+rVV10": 4.36, "one-shot HSE06": 5.51, "HSE06": 5.38}, {"member": "polar orthorhombic (Pca2₁), (001)", "note": "It has left its phase, as it was cut, and its middle fits the monoclinic (P2₁/c) crystal.", "r²SCAN+rVV10": 3.74, "one-shot HSE06": 4.86, "HSE06": 4.71}, {"member": "tetragonal (P4₂/nmc), (001)", "note": "A film that we count as having left this phase is 0.76 J/m² lower in r²SCAN+rVV10. Any faces with which it leaves its phase are passed over, so its faces needn't be those that it has at other thicknesses. The bare film that its change counts from is only metastable, 0.13 J/m² over one that has left the phase, in r²SCAN+rVV10."}, {"member": "tetragonal (P4₂/nmc), (110)", "note": "It has left its phase, as it was cut, and its middle fits the monoclinic (P2₁/c) crystal. The bare film that its change counts from is only metastable, 0.64 J/m² over one that has left the phase, in r²SCAN+rVV10."}]}, {"quantity": "the crystal's ionisation energy through the film's faces, as their mean, in eV", "methods_and_checks": ["Single points, in VASP unless another code is named, on r²SCAN+rVV10 structures that the learned potential PET-MAD searched, at 0 K with static nuclei. One-shot HSE06 is HSE06's energy and levels on r²SCAN+rVV10's orbitals, without self-consistency. The crystals' ionisation energies in HSE06, one-shot or self-consistent, against 9 from photoemission on oxides and GaN: 7% off on average (our mark is 10%), and 3 are too large in size; the changes between them are 71% off (mark 50%), and 24 of 27 go the right way. This missed our marks. A search with twice the effort, from another seed, found a lower form, by over 0.02 J/m², in 3 of 34 films with an ending or moved ions that keep their phase. The largest gain was 0.09 J/m², or 8% of their mean surface energy. The records give the forms so found, but a film with no such start may have missed as much. One-shot gaps are wider than self-consistent ones by 10% in TiO2, 32% in CeO2, and within 5% of them in our other compounds that had both."], "members": [{"member": "monoclinic (P2₁/c), (001)", "r²SCAN+rVV10": 8.39, "one-shot HSE06": 9.13, "HSE06": 9.11}, {"member": "monoclinic (P2₁/c), (010)", "note": "It lies on another cut of the crystal than the one that breaks the fewest bonds, on which it ended higher or left its phase. Its cut leaves part of a rumpled layer on each face, so each of its layers here joins parts of two. Like films may lie on either cut, and a difference between them can be mainly due to that. The bare film that its change counts from lies on another cut of the crystal, so that change includes rearranging the film from one cut to the other.", "r²SCAN+rVV10": 8.8, "one-shot HSE06": 9.53, "HSE06": 9.53}, {"member": "polar orthorhombic (Pca2₁), (001)", "note": "It has left its phase, as it was cut, and its middle fits the monoclinic (P2₁/c) crystal."}, {"member": "tetragonal (P4₂/nmc), (001)", "note": "A film that we count as having left this phase is 0.76 J/m² lower in r²SCAN+rVV10. Any faces with which it leaves its phase are passed over, so its faces needn't be those that it has at other thicknesses. The bare film that its change counts from is only metastable, 0.13 J/m² over one that has left the phase, in r²SCAN+rVV10."}, {"member": "tetragonal (P4₂/nmc), (110)", "note": "It has left its phase, as it was cut, and its middle fits the monoclinic (P2₁/c) crystal. The bare film that its change counts from is only metastable, 0.64 J/m² over one that has left the phase, in r²SCAN+rVV10."}]}, {"quantity": "the energy of the change from the bare film, against free HCl and H2O at 0 K, in eV for each (O replaced by 2 Cl)", "methods_and_checks": ["Single points, in VASP unless another code is named, on r²SCAN+rVV10 structures that the learned potential PET-MAD searched, at 0 K with static nuclei. One-shot HSE06 is HSE06's energy and levels on r²SCAN+rVV10's orbitals, without self-consistency. It hasn't been checked against measurements. A search with twice the effort, from another seed, found a lower form, by over 0.02 J/m², in 3 of 34 films with an ending or moved ions that keep their phase. The largest gain was 0.09 J/m², or 8% of their mean surface energy. The records give the forms so found, but a film with no such start may have missed as much."], "members": [{"member": "monoclinic (P2₁/c), (001)", "r²SCAN+rVV10": -1.945, "r²SCAN": -1.578, "PBEsol": -1.586, "LDA": -2.073, "one-shot HSE06": -1.412, "HSE06": -1.41}, {"member": "monoclinic (P2₁/c), (010)", "note": "It lies on another cut of the crystal than the one that breaks the fewest bonds, on which it ended higher or left its phase. Its cut leaves part of a rumpled layer on each face, so each of its layers here joins parts of two. Like films may lie on either cut, and a difference between them can be mainly due to that. The bare film that its change counts from lies on another cut of the crystal, so that change includes rearranging the film from one cut to the other.", "r²SCAN+rVV10": -1.498, "r²SCAN": -1.342, "PBEsol": -1.305, "LDA": -1.534, "one-shot HSE06": -1.351, "HSE06": -1.356}, {"member": "tetragonal (P4₂/nmc), (001)", "note": "A film that we count as having left this phase is 0.76 J/m² lower in r²SCAN+rVV10. Any faces with which it leaves its phase are passed over, so its faces needn't be those that it has at other thicknesses. The bare film that its change counts from is only metastable, 0.13 J/m² over one that has left the phase, in r²SCAN+rVV10."}, {"member": "tetragonal (P4₂/nmc), (110)", "note": "It has left its phase, as it was cut, and its middle fits the monoclinic (P2₁/c) crystal. The bare film that its change counts from is only metastable, 0.64 J/m² over one that has left the phase, in r²SCAN+rVV10."}]}, {"quantity": "the mean surface stress, in N/m", "methods_and_checks": ["Single points, in VASP unless another code is named, on r²SCAN+rVV10 structures that the learned potential PET-MAD searched, at 0 K with static nuclei. One-shot HSE06 is HSE06's energy and levels on r²SCAN+rVV10's orbitals, without self-consistency. It hasn't been checked against measurements. A search with twice the effort, from another seed, found a lower form, by over 0.02 J/m², in 3 of 34 films with an ending or moved ions that keep their phase. The largest gain was 0.09 J/m², or 8% of their mean surface energy. The records give the forms so found, but a film with no such start may have missed as much."], "members": [{"member": "monoclinic (P2₁/c), (001)"}, {"member": "monoclinic (P2₁/c), (010)", "note": "It lies on another cut of the crystal than the one that breaks the fewest bonds, on which it ended higher or left its phase. Its cut leaves part of a rumpled layer on each face, so each of its layers here joins parts of two. Like films may lie on either cut, and a difference between them can be mainly due to that. The bare film that its change counts from lies on another cut of the crystal, so that change includes rearranging the film from one cut to the other.", "r²SCAN+rVV10": -0.67}, {"member": "polar orthorhombic (Pca2₁), (001)", "note": "It has left its phase, as it was cut, and its middle fits the monoclinic (P2₁/c) crystal."}, {"member": "tetragonal (P4₂/nmc), (001)", "note": "A film that we count as having left this phase is 0.76 J/m² lower in r²SCAN+rVV10. Any faces with which it leaves its phase are passed over, so its faces needn't be those that it has at other thicknesses. The bare film that its change counts from is only metastable, 0.13 J/m² over one that has left the phase, in r²SCAN+rVV10."}, {"member": "tetragonal (P4₂/nmc), (110)", "note": "It has left its phase, as it was cut, and its middle fits the monoclinic (P2₁/c) crystal. The bare film that its change counts from is only metastable, 0.64 J/m² over one that has left the phase, in r²SCAN+rVV10."}]}]}